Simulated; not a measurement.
{"formula": "KMgF3", "space_group": "Pm-3m", "property": "the optical frequencies, with the atoms that move in each", "method": {"name": "lattice dynamics at Γ, starting from the crystal as relaxed in PBEsol", "program": "our DFT code", "run_in": "PBEsol", "as_run": ["Our DFT code calculated the vibrations at Γ by perturbation theory in PBEsol, for the relaxed crystal."], "in_general": "The harmonic frequencies at the zone centre of the primitive cell are calculated in the ground state's own method and magnetic order, for a metal or an insulator. They leave out the longitudinal shift, anharmonicity and the rest of the zone, so they can't show that a crystal is stable. Against 15 or more crystals' measurements, r²SCAN's and HSE06's highest frequency was typically 2 or 3% off, more if soft. Our DFT code gives the force constants, or VASP the forces on displaced atoms, from which our own scripts take them. The scripts impose the crystal's symmetry and the acoustic sum rule, and find the modes."}, "notes": ["Our DFT code calculated the vibrations at Γ by perturbation theory in PBEsol, for the relaxed crystal."], "values": {"lowest_optical_vibration_at_Γ_in_cm⁻¹": 142, "highest_vibration_at_Γ_without_the_longitudinal_shift_in_cm⁻¹": 461}, "structure": {"cell": {"a": 3.991}, "sites": [["K", "1a", 0, 0, 0], ["Mg", "1b", 0.5, 0.5, 0.5], ["F", "3c", 0, 0.5, 0.5]], "relaxed_in": "PBEsol", "starting_structure": "a measured one from the Crystallography Open Database"}, "notes_on_the_results": {"notes": ["Optical vibrations at Γ in cm⁻¹, each with the element that has the largest share of its kinetic energy: 142 (×3, 67% K), 181 (×3, 100% F), 281 (×3, 55% F), 461 (×3, 69% F). In a polar crystal these are the transverse frequencies.", "Each element's frequency in cm⁻¹, if one of its atoms moved in every primitive cell, all in step, with the other atoms held, as a root mean square over sites and directions: K 119, Mg 318 and F 277. That leaves out the forces between an atom and its own copies, the nearest 4.0 Å away, so an atom that moved alone could be far faster. The root mean square of all the frequencies at Γ, with the three acoustic ones as zero, is 263 cm⁻¹."]}, "run_times": {"this_calculation": ["Our DFT code, PBEsol DFPT Γ-point phonons with their ground state (5 atoms, 128 k-points): 5 s on 4 vCPUs (AMD EPYC)."]}}